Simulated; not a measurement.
{"material": "amorphous SiO₂/largely crystalline HfO₂ with an oxide layer of Pa", "family": "dipole layers between amorphous silica and largely crystalline hafnia", "design": {"dopant": "Pa", "codopant": null, "share": 50}, "added_cations_1e14_per_cm2": {"Pa": 7.26}, "method": "Learned potentials made this structure. NEP89 quenched the two films, and PET-MAD relaxed them, and then, with every mass set to 25 u, melted the middle of the stack at 5000 K, held it at 3200 K for 4.5 ps, cooled it to 1400 K in 9 ps and then to 100 K, and relaxed it. r²SCAN at 500 eV (PAW, Γ point, dipole correction) then relaxed it for up to 12 steps, towards 0.12 eV/Å. Atoms tagged 0 stayed where the potentials put them, and those tagged 2 moved as one body. The undoped stacks' and crystalline oxides' values were calculated beforehand in the DFT code, with the same PAW files. A threshold shift is the vacuum step of a blank, which is the same stack with a layer of HfO₂, less this stack's.", "check_against_measurements": "This method missed its check: for six elements, differences between mean shifts were 0.32 V off, where 0.25 was allowed and predicting no change gives 0.44. That supports a large change's direction, and not its size. The other quantities are unchecked. No measured shift was compared for Pa.", "limits": "There is no silicon channel, gate metal or fixed charge, and the layer was put at the interface by hand. The potentials have no explicit long-range electrostatics. PET-MAD's energies favour large dipoles more than r²SCAN's do, so it probably exaggerates differences between layers. The slab's free faces can set its gap. The melt's height is fixed by an assumed volume for each oxide, which the added thickness mostly repeats.", "note": "This is one small glass. Its step scatters from glass to glass by 0.6 to 1.2 V, depending on the layer, so only the mean of many is a prediction. A state's shares are as the DFT code divides it among the atoms, and another division would give other shares.", "zero_of_the_shifts": "The blank only adds HfO₂ to HfO₂, which should shift nothing, yet its vacuum step lies 0.26 ± 0.05 V from that of the stack with no layer, for an unknown cause. So the zero of these shifts is unsure by about that much, and those from the blank were mostly more negative than the measured ones.", "threshold_shift_of_all_cells_V": {"mean": -0.263, "standard_error": 0.056, "cells": 127, "mean_from_the_stack_with_no_layer": 0.001}, "r2SCAN": {"vacuum_step_hafnia_less_silica_eV": -1.805, "slab_gap_eV": 3.121, "highest_filled_state_shares": {"Si": 0.01, "O": 0.93, "Hf": 0.01, "Pa": 0.06}, "lowest_empty_state_shares": {"Si": 0.0, "O": 0.13, "Hf": 0.02, "Pa": 0.85}, "threshold_shift_V": 0.387, "largest_force_left_eV_per_angstrom": 0.138, "dopants": {"Pa": {"effective_coordination_number": 5.52, "oxygen_bond_angstrom": 2.186, "share_of_its_oxygens_on_Si": 0.35, "share_of_its_oxygens_on_Hf": 0.44}}, "Si_O_Si_bridges": 41, "oxygens_on_one_Si": 14, "O_O_bonds": 0}, "structure_from_the_learned_potentials": {"cell_angstrom": [10.5, 10.5, 30.0], "elements": "Si O O Si Si Si Si O O Si Si O Si O O O O O O Si O O Si O O O O Si O Si O Si O O O O O O Si O O O Si O Si O Si Si O Si O Si Si O O Si O O O O O O O Si O Si O O O O O O O O O Hf Hf Hf O O O Hf O Hf O Hf O Hf Hf Hf O O O Hf O O Hf Hf O O Hf Hf O O O Hf O O Hf O O Hf O O O O O Hf Hf O O Hf O O Hf O O Hf Hf O O O O O O O O O O O Hf O O O O O O Pa O O O Pa O Pa Pa Pa Pa O O O O O Pa O Pa O O O O O O O", "tags": "0001100000110101011101100110010111110111010011111000110111100100101010101212122222122221221121121121212111221112112121221122122221112112112111221111111111111111111111111111", "positions_angstrom": [[0.76, 0.581, 6.002], [4.452, 4.374, 8.168], [8.65, 3.185, 6.892], [1.545, 6.781, 11.344], [10.071, 4.653, 10.629], [4.683, 7.5, 6.702], [5.706, 1.906, 6.095], [0.191, 9.733, 6.709], [2.17, 0.05, 5.35], [8.631, 1.666, 6.302], [6.647, 7.394, 10.668], [6.351, 6.454, 11.94], [9.533, 9.768, 7.852], [3.685, 10.131, 12.416], [4.379, 6.017, 6.089], [0.754, 3.732, 11.268], [1.183, 1.844, 6.928], [9.713, 9.69, 12.141], [5.178, 7.959, 10.306], [6.682, 0.956, 10.936], [5.341, 3.475, 5.83], [5.784, 0.203, 9.76], [5.701, 5.631, 13.209], [3.704, 10.429, 7.605], [3.813, 7.754, 8.058], [1.452, 0.39, 11.486], [0.131, 6.223, 10.705], [9.352, 4.511, 7.495], [2.787, 3.875, 6.192], [0.898, 5.563, 15.918], [4.206, 8.718, 5.712], [7.672, 3.45, 12.323], [9.963, 9.691, 9.438], [8.736, 4.378, 11.543], [9.652, 8.603, 17.507], [6.232, 0.194, 12.273], [7.197, 1.58, 5.552], [8.198, 0.604, 10.559], [3.578, 3.408, 9.232], [5.695, 6.541, 14.528], [8.646, 0.603, 7.545], [3.644, 4.006, 10.708], [1.56, 3.396, 7.139], [2.054, 3.38, 8.684], [3.721, 7.887, 9.639], [9.844, 3.451, 19.132], [2.513, 9.682, 11.425], [0.414, 0.101, 12.723], [3.108, 9.368, 9.955], [7.62, 7.162, 7.851], [9.89, 1.242, 5.309], [4.726, 0.668, 8.635], [4.956, 0.159, 13.261], [0.042, 1.551, 13.252], [8.622, 8.436, 7.848], [8.937, 9.683, 10.732], [7.164, 6.646, 9.319], [3.882, 1.82, 9.441], [6.721, 4.359, 13.316], [9.582, 4.357, 9.091], [0.354, 4.46, 6.86], [1.657, 8.335, 11.812], [4.675, 0.869, 5.375], [4.265, 4.461, 6.544], [7.124, 5.324, 17.036], [3.661, 10.243, 5.98], [2.738, 6.732, 10.2], [8.454, 5.859, 7.266], [1.843, 5.844, 12.611], [5.608, 1.663, 7.712], [6.747, 2.567, 11.261], [6.298, 7.531, 6.964], [2.202, 5.142, 20.85], [6.414, 1.641, 24.688], [7.399, 5.195, 20.641], [4.976, 1.64, 23.163], [5.975, 1.574, 19.152], [10.231, 5.135, 23.158], [6.088, 10.389, 22.876], [8.859, 5.134, 24.627], [3.562, 6.895, 22.683], [10.226, 1.639, 23.16], [0.594, 7.148, 15.686], [4.974, 8.641, 23.168], [3.56, 10.393, 22.68], [7.561, 10.388, 24.261], [8.82, 3.38, 22.675], [3.265, 6.912, 20.496], [7.564, 6.888, 24.261], [7.565, 3.385, 24.259], [4.823, 1.642, 13.908], [7.939, 8.026, 15.689], [3.603, 8.645, 24.64], [0.681, 5.152, 19.412], [4.994, 3.648, 16.055], [8.814, 6.89, 22.676], [3.394, 10.387, 20.618], [8.645, 10.446, 20.573], [1.162, 8.64, 24.688], [1.732, 9.596, 17.949], [2.311, 6.89, 24.265], [8.492, 3.383, 20.599], [6.097, 3.388, 22.867], [9.935, 1.705, 21.03], [10.081, 0.06, 19.11], [3.332, 3.379, 20.488], [0.848, 3.387, 22.868], [6.42, 5.136, 24.688], [0.562, 1.863, 19.042], [7.375, 10.313, 18.895], [10.005, 0.216, 15.855], [2.313, 3.387, 24.262], [9.934, 5.12, 21.076], [4.707, 5.045, 20.84], [0.84, 6.889, 22.875], [7.119, 3.343, 18.971], [0.838, 10.391, 22.874], [8.45, 6.945, 20.643], [2.309, 10.391, 24.264], [8.855, 8.64, 24.631], [1.804, 6.865, 19.036], [5.953, 8.685, 19.281], [3.604, 1.64, 24.637], [3.569, 3.386, 22.679], [5.125, 8.101, 15.594], [6.089, 6.89, 22.877], [1.168, 5.137, 24.688], [10.225, 8.64, 23.16], [4.98, 5.137, 23.164], [6.239, 1.366, 17.144], [10.479, 4.678, 14.893], [9.933, 8.66, 20.995], [8.811, 10.39, 22.674], [1.949, 3.554, 18.918], [4.659, 1.694, 21.018], [6.415, 8.639, 24.691], [2.166, 1.448, 20.256], [4.679, 8.574, 21.014], [1.162, 1.643, 24.689], [7.392, 1.593, 20.703], [0.559, 8.544, 19.224], [4.715, 10.384, 19.133], [3.608, 5.138, 24.633], [8.854, 1.634, 24.633], [1.181, 9.81, 13.93], [0.066, 5.294, 17.344], [7.296, 7.08, 18.861], [8.761, 6.642, 16.938], [4.543, 3.177, 18.828], [9.798, 6.791, 19.178], [3.107, 1.001, 16.345], [1.438, 9.34, 15.943], [5.224, 9.551, 14.381], [5.972, 5.107, 18.848], [2.536, 3.833, 12.511], [10.061, 2.491, 15.07], [8.086, 10.076, 16.66], [2.161, 8.784, 20.586], [7.383, 8.699, 20.811], [8.411, 2.783, 16.247], [8.227, 2.547, 13.545], [4.672, 6.931, 18.96], [6.442, 2.418, 15.252], [4.273, 4.872, 13.127], [2.945, 2.913, 16.487], [7.43, 0.476, 14.989], [7.802, 8.519, 10.871], [3.199, 8.218, 15.889], [6.027, 8.822, 17.217], [2.385, 4.992, 16.192], [2.025, 2.938, 14.429], [0.784, 2.222, 17.011]]}, "structure_after_r2SCAN": {"cell_angstrom": [10.5, 10.5, 30.0], "elements": "Si O O Si Si Si Si O O Si Si O Si O O O O O O Si O O Si O O O O Si O Si O Si O O O O O O Si O O O Si O Si O Si Si O Si O Si Si O O Si O O O O O O O Si O Si O O O O O O O O O Hf Hf Hf O O O Hf O Hf O Hf O Hf Hf Hf O O O Hf O O Hf Hf O O Hf Hf O O O Hf O O Hf O O Hf O O O O O Hf Hf O O Hf O O Hf O O Hf Hf O O O O O O O O O O O Hf O O O O O O Pa O O O Pa O Pa Pa Pa Pa O O O O O Pa O Pa O O O O O O O", "tags": "0001100000110101011101100110010111110111010011111000110111100100101010101212122222122221221121121121212111221112112121221122122221112112112111221111111111111111111111111111", "positions_angstrom": [[0.76, 0.581, 6.002], [4.452, 4.374, 8.168], [8.65, 3.185, 6.892], [1.436, 6.905, 11.3], [10.015, 4.74, 10.614], [4.683, 7.5, 6.702], [5.706, 1.906, 6.095], [0.191, 9.733, 6.709], [2.17, 0.05, 5.35], [8.631, 1.666, 6.302], [6.623, 7.508, 10.637], [6.408, 6.609, 11.956], [9.533, 9.768, 7.852], [3.646, 10.311, 12.196], [4.379, 6.017, 6.089], [0.747, 3.888, 11.264], [1.183, 1.844, 6.928], [9.664, 9.804, 12.145], [5.118, 8.005, 10.32], [6.686, 1.016, 10.886], [5.341, 3.475, 5.83], [5.802, 0.206, 9.742], [5.642, 5.818, 13.156], [3.704, 10.429, 7.605], [3.813, 7.754, 8.058], [1.355, 0.504, 11.37], [0.026, 6.328, 10.663], [9.352, 4.511, 7.495], [2.787, 3.875, 6.192], [0.587, 5.768, 15.957], [4.206, 8.718, 5.712], [7.578, 3.545, 12.296], [9.966, 9.717, 9.438], [8.689, 4.449, 11.552], [9.281, 8.978, 17.514], [6.246, 0.268, 12.234], [7.197, 1.58, 5.552], [8.215, 0.713, 10.52], [3.572, 3.406, 9.233], [5.65, 6.653, 14.518], [8.646, 0.603, 7.545], [3.576, 3.973, 10.737], [1.56, 3.396, 7.139], [2.054, 3.38, 8.684], [3.669, 7.922, 9.627], [9.538, 3.816, 19.14], [2.42, 9.797, 11.306], [0.364, 0.266, 12.652], [3.02, 9.402, 9.863], [7.62, 7.162, 7.851], [9.89, 1.242, 5.309], [4.726, 0.668, 8.635], [4.894, 0.248, 13.111], [-0.072, 1.716, 13.154], [8.622, 8.436, 7.848], [8.925, 9.774, 10.71], [7.145, 6.698, 9.331], [3.893, 1.824, 9.443], [6.541, 4.44, 13.229], [9.582, 4.357, 9.091], [0.354, 4.46, 6.86], [1.57, 8.458, 11.748], [4.675, 0.869, 5.375], [4.265, 4.461, 6.544], [6.851, 5.671, 17.064], [3.661, 10.243, 5.98], [2.664, 6.783, 10.207], [8.454, 5.859, 7.266], [1.685, 5.982, 12.601], [5.608, 1.663, 7.712], [6.712, 2.634, 11.228], [6.298, 7.531, 6.964], [1.897, 5.525, 20.843], [6.079, 2.048, 24.673], [7.086, 5.595, 20.64], [4.641, 2.047, 23.147], [5.668, 1.987, 19.162], [9.896, 5.542, 23.143], [5.753, 10.796, 22.86], [8.524, 5.541, 24.611], [3.227, 7.302, 22.668], [9.891, 2.046, 23.144], [0.325, 7.366, 15.731], [4.639, 9.048, 23.153], [3.225, 10.8, 22.665], [7.226, 10.795, 24.245], [8.486, 3.786, 22.66], [2.969, 7.313, 20.48], [7.229, 7.294, 24.245], [7.23, 3.791, 24.243], [4.738, 1.731, 13.774], [7.573, 8.338, 15.728], [3.268, 9.052, 24.625], [0.383, 5.52, 19.415], [4.514, 3.794, 15.674], [8.479, 7.296, 22.66], [3.099, 10.761, 20.606], [8.328, 10.848, 20.544], [0.827, 9.047, 24.672], [1.449, 9.872, 17.895], [1.976, 7.296, 24.25], [8.179, 3.765, 20.597], [5.762, 3.795, 22.852], [9.63, 2.09, 21.01], [9.774, 0.439, 19.067], [3.026, 3.779, 20.465], [0.513, 3.794, 22.852], [6.085, 5.542, 24.673], [0.255, 2.24, 19.063], [7.07, 10.82, 18.852], [9.856, 0.432, 15.683], [1.978, 3.794, 24.246], [9.614, 5.532, 21.06], [4.392, 5.459, 20.821], [0.505, 7.296, 22.859], [6.817, 3.724, 19.006], [0.503, 10.797, 22.859], [8.158, 7.353, 20.621], [1.974, 10.798, 24.249], [8.52, 9.046, 24.615], [1.504, 7.232, 19.038], [5.652, 9.102, 19.203], [3.269, 2.047, 24.621], [3.234, 3.793, 22.664], [5.182, 8.298, 15.542], [5.754, 7.297, 22.861], [0.833, 5.544, 24.672], [9.89, 9.047, 23.145], [4.645, 5.544, 23.148], [5.749, 1.878, 17.101], [10.179, 4.802, 14.979], [9.617, 9.045, 20.965], [8.476, 10.797, 22.658], [1.632, 3.909, 18.931], [4.355, 2.107, 20.979], [6.08, 9.046, 24.675], [1.867, 1.813, 20.238], [4.364, 8.994, 20.997], [0.827, 2.05, 24.674], [7.078, 1.983, 20.742], [0.265, 8.918, 19.191], [4.412, 10.788, 19.106], [3.273, 5.545, 24.617], [8.519, 2.041, 24.618], [1.218, 10.05, 13.847], [-0.278, 5.591, 17.374], [6.994, 7.434, 18.845], [8.52, 7.031, 16.956], [4.244, 3.635, 18.786], [9.502, 7.162, 19.138], [2.688, 1.046, 16.091], [1.54, 9.619, 15.865], [5.024, 9.552, 14.158], [5.701, 5.525, 18.892], [2.474, 4.045, 12.525], [9.944, 2.596, 15.01], [7.939, 10.524, 16.668], [1.842, 9.186, 20.554], [7.078, 9.116, 20.735], [8.236, 2.39, 16.287], [8.101, 2.713, 13.604], [4.388, 7.358, 18.969], [6.188, 2.608, 15.188], [4.156, 5.216, 12.959], [2.705, 3.095, 16.491], [6.917, 0.586, 15.038], [7.762, 8.643, 10.827], [3.231, 8.399, 15.919], [5.829, 9.284, 17.194], [2.057, 5.168, 16.25], [1.808, 3.157, 14.48], [0.606, 2.506, 17.011]]}, "run_times": ["melt and quench of 2 cells with the learned potential PET-MAD, 64 runs (172 atoms): 2,159 to 5,336 s each on 4 vCPUs (AMD EPYC, Intel Xeon).", "r²SCAN relaxation, 128 runs (172 atoms): 265 to 5,356 s each on 16 vCPUs (AMD EPYC, Intel Xeon).", "HSE06 single point, 4 runs (172 atoms): 489 to 1,378 s each on 16 vCPUs (AMD EPYC, Intel Xeon)."]}